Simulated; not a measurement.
{"formula": "SnO2", "space_group": "Pbcn", "property": "large polarons", "method": {"name": "r²SCAN, by Fröhlich's model and Feynman's solution of it, from the band masses, the Born charges and the vibrations at Γ", "program": "dft", "known_error": "In our tests on six simple semiconductors and halides, the electrons' coupling lay within 20% of the value that follows from measurements in five (listed by Devreese, arXiv:cond-mat/0004497) and was half of it in CuCl (whose measured phonon we took from memory), and holes, edges of d or f bands and compounds of Pb, Bi or Po weren't tested."}, "notes": ["Spin–orbit coupling is left out. Where an edge is made of the levels of Sn, other than s levels, it can change that carrier's mass severalfold, and the other values change with the mass.", "Masses are in electron masses, at the polar phonons' energy from each band edge, and α is the Fröhlich coupling. The model leaves out short-range forces, which can trap a carrier whatever its α.", "The remaining notes are on the crystal's structure and ground state.", "A real form can lie above another if it is made at high pressure or temperature. DFT can also misrank two forms, as r²SCAN puts rutile above anatase, and hcp Co above bcc.", "The gap of an oxide of Zn, Cd, In or tetravalent Sn in r²SCAN is often half the real one."], "structure": {"cell": {"a": 4.721, "b": 5.758, "c": 15.903}, "sites": [["Sn", "4c", 0, 0.0297, 0.25], ["Sn", "8d", 0.0028, 0.3476, 0.084], ["O", "8d", 0.2082, 0.3745, 0.5294], ["O", "8d", 0.2128, 0.0719, 0.3622], ["O", "8d", 0.2271, 0.3035, 0.1949]], "relaxed_in": "r²SCAN", "starting_structure": "a calculated one from the Materials Project"}, "values": {"electron_frohlich_coupling": 0.998, "electron_polaron_binding_meV": 72, "electron_polaron_mass_m_e": 0.27, "hole_frohlich_coupling": 4.4, "hole_polaron_binding_meV": 334, "hole_polaron_mass_m_e": null, "mean_longitudinal_polar_phonon_meV": 71}, "ground_state": {"method": "r²SCAN", "program": "dft", "energy_above_hull_meV_per_atom": 11, "magnetic_order": "none"}, "notes_on_the_results": {"notes": ["ε∞ is 4.15 and ε₀ is 11.3, and 1/ε∞ − 1/ε₀, as a mean over directions, is 0.152. The longitudinal polar modes that screen most lie between 40 and 92 meV.", "Electrons, at Γ: the conductivity mass is 0.22, and α uses ⟨√m⟩² = 0.22. Summed over the polar modes, α is 1.00, and with a mean phonon of 71 meV the length √(ħ/2mω) is 15.6 Å. The polaron is bound by 72.1 meV, and its mass is 0.27.", "Holes, at Γ: the conductivity mass is 3.1, and α uses ⟨√m⟩² = 4.3. Summed over the polar modes, α is 4.40, and with a mean phonon of 71 meV the length √(ħ/2mω) is 3.5 Å. The polaron is bound by 334 meV, and its mass is 15. With the band's anisotropy, the coupling adds to the polaron's mass, to first order, as α = 6.56 would in a round band. By direction and band, the masses run from about 0.95 to 15 or more, so one mass stands for them only roughly. The polaron's mass counts as no value, since at so strong a coupling it rises steeply with any error in α, and the carrier may trap itself.", "Each band within 0.12 eV of an edge is calculated out to 0.4 Å⁻¹ from it, and interpolated smoothly between the calculated directions. The conductivity mass is from the carriers' mean squared speed in those bands, by Boltzmann's weights. Their kT is set to two fifths of the phonons' energy, so that a parabolic band's current would be carried at that energy.", "For the coupling and the range of masses, a band is taken as a parabola in each direction, which understates α and the polaron's mass where it flattens further out. Where it doesn't reach the phonons' energy, the parabola is fitted where it comes nearest to that, and is rough. In the coupling, a split-off band counts by its Boltzmann factor at 300 K, or is left out if it's over 0.04 eV away and flat in some direction. A polaron's mass is the conductivity mass times the factor that Feynman's whole solution gives for the ellipsoid that best fits its band.", "The remaining notes are on the crystal's structure and ground state.", "The crystal lies 11 meV per atom above another structure of this formula, one from the Materials Project in space group P4_2/mnm."]}, "run_times": {"this_property": ["r²SCAN DFPT Γ-point phonons, permittivity and Born charges with their ground state (36 atoms, 40 k-points, further k-points of its own for the field's response): 5.1 min on 16 vCPUs (AMD EPYC).", "r²SCAN single point with band energies (36 atoms, 24 k-points, bands at 56 k-points): 17 s on 16 vCPUs (AMD EPYC).", "Together these used 87 vCPU-minutes."]}}